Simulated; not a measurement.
{"series": "on several surfaces: Ti(OiPr)₄ binds at X–H and loses OiPr as iPrOH", "what_changes": "the surface", "about": "These values are gathered from the members' own records, and the series may have further members that aren't given here. A pair of members is compared in the methods that have both. The methods disagree on it if two put it in opposite orders, each by more than any stated margin, and it's otherwise too close to tell if one is within that margin. Signs are counted likewise. A percentage is null where the mean size is within the margin. Agreement between methods doesn't show that they're right.", "quantities": [{"quantity": "the barrier from the lowest earlier minimum on the surface to the saddle, in eV"}, {"quantity": "the largest rise on the whole way from the reactants to the products, any desorption included, in eV"}, {"quantity": "the saddle's energy from the gas, in eV"}, {"quantity": "the adsorption energy, in eV", "methods_and_checks": [{"for": ["Ge(100)-(2×1), with one H on each dimer atom"], "about": "Plane-wave PAW DFT on slabs in the DFT code, with no zero-point terms. A learned potential proposed the structures, r²SCAN+rVV10 converged them, and any other method is a single point on those. This sort of step hasn't been checked against measurements. Where 17 of our saddles' energies from the gas were set against experiments, mostly for small molecules on silicon and metals, r²SCAN+rVV10 was off by 0.38 eV on average (70% of their mean size), and too low in 16. On the same structures the error was 0.30 eV (55%) in rev-vdW-DF2, 0.28 eV (51%) in RPBE. RPBE has no dispersion term, so can put a state that dispersion binds, as it does a large adsorbed molecule, far too high. The methods' agreement is therefore also counted without it. A value “on a cluster” is a hybrid's on the slab, corrected to the named method on a cluster that is cut from it, and so isn't independent of that hybrid's."}, {"for": ["Ge(100)-(2×1), with one OH and one H on each dimer, and every OH on the same side of the row", "TiN(111), with a full layer of NH in the places of the next N", "amorphous HfO₂ with 6.7 OH per nm²", "amorphous Ta₂O₅ with 4.7 OH per nm²", "hydroxylated anatase TiO₂(001), with 4.7 terminal OH per nm²", "hydroxylated bixbyite In₂O₃(111), with 3.4 bridging OH per nm²", "hydroxylated monoclinic HfO₂(-111), with 2.3 terminal OH and 2.3 bridging OH per nm²", "hydroxylated monoclinic HfO₂(-111), with 2.3 terminal OH, 2.3 bridging OH and 2.3 H₂O per nm²", "hydroxylated monoclinic HfO₂(001), with 7.6 bridging OH per nm²", "hydroxylated monoclinic ZrO₂(-111), with 2.3 terminal OH, 2.3 bridging OH and 2.3 H₂O per nm²", "hydroxylated monoclinic ZrO₂(001), with 7.5 bridging OH per nm²", "hydroxylated wurtzite ZnO(0001), with 5.6 bridging OH per nm²", "hydroxylated wurtzite ZnO(10-10), with 3.0 terminal OH, 3.0 bridging OH and 3.0 H₂O per nm²", "hydroxylated α-Al₂O₃(0001), with 15.3 bridging OH per nm²", "hydroxylated β-Ga₂O₃(010), with 5.8 terminal OH and 5.8 bridging OH per nm²", "β-Si₃N₄(0001) with 6.0 NH₂ and 6.0 NH per nm²"], "about": "Plane-wave PAW DFT on slabs in the DFT code, with no zero-point terms. A learned potential proposed the structures, r²SCAN+rVV10 converged them, and any other method is a single point on those. This sort of step missed our check against measurements. Against 4 measured apparent activation energies, of silanes with silica's OH and of water with Al–CH₃, with zero-point terms added, r²SCAN+rVV10 was off by 0.27 eV on average (31% of their mean size), and too low in 2. On the same structures the error was 0.26 eV (30%) in HSE06-D3(BJ), 0.28 eV (33%) in rev-vdW-DF2, 0.48 eV (56%) in RPBE. Of 5 differences over 0.3 eV between those cases, r²SCAN+rVV10 had the right sign in 3, and was off by 0.45 eV (55%) on average. One reference was measured in supercritical CO₂, and one is our slope through two measured rates. No barrier of a metal precursor, or on a nitride, was checked. As a rough test of energies, one molecule's ligand exchanges in r²SCAN+rVV10 released this share of a whole cycle's measured heat, which includes the film's condensation: 72% for Al₂O₃. RPBE has no dispersion term, so can put a state that dispersion binds, as it does a large adsorbed molecule, far too high. The methods' agreement is therefore also counted without it."}, {"for": ["Si₀.₅Ge₀.₅(100)-(2×1), with one H on each dimer atom"], "about": "Plane-wave PAW DFT on slabs in the DFT code, with no zero-point terms. A learned potential proposed the structures, r²SCAN+rVV10 converged them, and any other method is a single point on those. This sort of step hasn't been checked against measurements. Where 17 of our saddles' energies from the gas were set against experiments, mostly for small molecules on silicon and metals, r²SCAN+rVV10 was off by 0.38 eV on average (70% of their mean size), and too low in 16. On the same structures the error was 0.30 eV (55%) in rev-vdW-DF2, 0.28 eV (51%) in RPBE. RPBE has no dispersion term, so can put a state that dispersion binds, as it does a large adsorbed molecule, far too high. The methods' agreement is therefore also counted without it."}], "members": [{"member": "Ge(100)-(2×1), with one H on each dimer atom", "note": "Its own record lists a doubt.", "r²SCAN+rVV10": -0.78, "HSE06-D3(BJ)": -1.0, "rev-vdW-DF2": -0.74, "RPBE": 0.5, "ωB97M-V on a cluster": -0.96}, {"member": "Ge(100)-(2×1), with one OH and one H on each dimer, and every OH on the same side of the row", "note": "Its own record lists a doubt.", "r²SCAN+rVV10": -1.3, "HSE06-D3(BJ)": -1.35, "rev-vdW-DF2": -1.14, "RPBE": 0.45, "ωB97M-V": -1.35}, {"member": "Si₀.₅Ge₀.₅(100)-(2×1), with one H on each dimer atom", "note": "Its own record lists a doubt.", "r²SCAN+rVV10": -0.8, "HSE06-D3(BJ)": -1.0, "rev-vdW-DF2": -0.77, "RPBE": 0.53, "ωB97M-V": -0.97}, {"member": "TiN(111), with a full layer of NH in the places of the next N", "note": "Its own record lists a doubt. Its largest rise ends at a product far above its lowest.", "r²SCAN+rVV10": -1.27, "rev-vdW-DF2": -1.15, "RPBE": 0.63}, {"member": "amorphous HfO₂ with 6.7 OH per nm²", "note": "Its own record lists a doubt. Its largest rise ends at a product far above its lowest. It lies at whichever site of one amorphous patch its own search chose, so a difference from another member can be that of their sites.", "r²SCAN+rVV10": -2.64, "HSE06-D3(BJ)": -2.72, "rev-vdW-DF2": -2.1, "RPBE": 0.74, "ωB97M-V": -2.75}, {"member": "amorphous Ta₂O₅ with 4.7 OH per nm²", "note": "Its own record lists a doubt. Its largest rise ends at a product far above its lowest. It lies at whichever site of one amorphous patch its own search chose, so a difference from another member can be that of their sites.", "r²SCAN+rVV10": -2.32, "HSE06-D3(BJ)": -2.37, "rev-vdW-DF2": -1.95, "RPBE": 0.05, "ωB97M-V": -2.41}, {"member": "hydroxylated anatase TiO₂(001), with 4.7 terminal OH per nm²", "note": "Its own record lists a doubt. Its largest rise ends at a product far above its lowest.", "r²SCAN+rVV10": -1.58, "HSE06-D3(BJ)": -1.72, "rev-vdW-DF2": -1.41, "RPBE": 0.2, "ωB97M-V": -1.55}, {"member": "hydroxylated bixbyite In₂O₃(111), with 3.4 bridging OH per nm²", "note": "Its own record lists a doubt.", "r²SCAN+rVV10": -2.56, "HSE06-D3(BJ)": -2.49, "rev-vdW-DF2": -1.81, "RPBE": 0.97, "ωB97M-V": -2.62}, {"member": "hydroxylated monoclinic HfO₂(-111), with 2.3 terminal OH and 2.3 bridging OH per nm²", "note": "Its own record lists a doubt.", "r²SCAN+rVV10": -3.39, "HSE06-D3(BJ)": -3.49, "rev-vdW-DF2": -2.73, "RPBE": 0.41, "ωB97M-V": -3.53}, {"member": "hydroxylated monoclinic HfO₂(-111), with 2.3 terminal OH, 2.3 bridging OH and 2.3 H₂O per nm²", "note": "Its own record lists a doubt.", "r²SCAN+rVV10": -2.37, "HSE06-D3(BJ)": -2.36, "rev-vdW-DF2": -1.72, "RPBE": 1.47, "ωB97M-V": -2.43}, {"member": "hydroxylated monoclinic HfO₂(001), with 7.6 bridging OH per nm²", "note": "Its own record lists a doubt.", "r²SCAN+rVV10": -2.52, "HSE06-D3(BJ)": -2.66, "rev-vdW-DF2": -2.0, "RPBE": 0.84, "ωB97M-V": -2.67}, {"member": "hydroxylated monoclinic ZrO₂(-111), with 2.3 terminal OH, 2.3 bridging OH and 2.3 H₂O per nm²", "note": "Its own record lists a doubt. Its largest rise ends at a product far above its lowest.", "r²SCAN+rVV10": -2.65, "HSE06-D3(BJ)": -2.72, "rev-vdW-DF2": -2.02, "RPBE": 1.25, "ωB97M-V": -2.75}, {"member": "hydroxylated monoclinic ZrO₂(001), with 7.5 bridging OH per nm²", "note": "Its own record lists a doubt. Its largest rise ends at a product far above its lowest.", "r²SCAN+rVV10": -2.44, "HSE06-D3(BJ)": -2.57, "rev-vdW-DF2": -1.93, "RPBE": 1.1, "ωB97M-V": -2.61}, {"member": "hydroxylated wurtzite ZnO(0001), with 5.6 bridging OH per nm²", "note": "Its own record lists a doubt. A deeper minimum, in which a bond had already parted, isn't counted.", "r²SCAN+rVV10": -2.74, "HSE06-D3(BJ)": -2.74, "rev-vdW-DF2": -2.15, "RPBE": 0.82, "ωB97M-V": -2.67}, {"member": "hydroxylated wurtzite ZnO(10-10), with 3.0 terminal OH, 3.0 bridging OH and 3.0 H₂O per nm²", "note": "Its own record lists a doubt. Its largest rise ends at a product far above its lowest.", "HSE06-D3(BJ)": -1.51, "rev-vdW-DF2": -1.18, "RPBE": 1.33, "ωB97M-V": -1.61}, {"member": "hydroxylated α-Al₂O₃(0001), with 15.3 bridging OH per nm²", "r²SCAN+rVV10": -1.66, "HSE06-D3(BJ)": -1.76, "rev-vdW-DF2": -1.41, "RPBE": 0.87, "ωB97M-V": -1.74}, {"member": "hydroxylated β-Ga₂O₃(010), with 5.8 terminal OH and 5.8 bridging OH per nm²", "note": "Its own record lists a doubt. Its largest rise ends at a product far above its lowest.", "r²SCAN+rVV10": -1.95, "HSE06-D3(BJ)": -1.69, "rev-vdW-DF2": -1.41, "RPBE": 1.42, "ωB97M-V": -1.95}, {"member": "β-Si₃N₄(0001) with 6.0 NH₂ and 6.0 NH per nm²", "r²SCAN+rVV10": -1.07, "HSE06-D3(BJ)": -1.08, "rev-vdW-DF2": -0.82, "RPBE": 0.95, "ωB97M-V": -1.15}]}, {"quantity": "the reaction energy, in eV", "methods_and_checks": [{"for": ["Ge(100)-(2×1), with one H on each dimer atom"], "about": "Plane-wave PAW DFT on slabs in the DFT code, with no zero-point terms. A learned potential proposed the structures, r²SCAN+rVV10 converged them, and any other method is a single point on those. This sort of step hasn't been checked against measurements. Where 17 of our saddles' energies from the gas were set against experiments, mostly for small molecules on silicon and metals, r²SCAN+rVV10 was off by 0.38 eV on average (70% of their mean size), and too low in 16. On the same structures the error was 0.30 eV (55%) in rev-vdW-DF2, 0.28 eV (51%) in RPBE. RPBE has no dispersion term, so can put a state that dispersion binds, as it does a large adsorbed molecule, far too high. The methods' agreement is therefore also counted without it. A value “on a cluster” is a hybrid's on the slab, corrected to the named method on a cluster that is cut from it, and so isn't independent of that hybrid's."}, {"for": ["Ge(100)-(2×1), with one OH and one H on each dimer, and every OH on the same side of the row", "TiN(111), with a full layer of NH in the places of the next N", "amorphous HfO₂ with 6.7 OH per nm²", "amorphous Ta₂O₅ with 4.7 OH per nm²", "chlorinated α-Al₂O₃(0001), with 5.1 terminal Cl and 5.1 bridging OH per nm²", "hydroxylated anatase TiO₂(001), with 4.7 terminal OH per nm²", "hydroxylated bixbyite In₂O₃(111), with 3.4 bridging OH per nm²", "hydroxylated monoclinic HfO₂(-111), with 2.3 terminal OH and 2.3 bridging OH per nm²", "hydroxylated monoclinic HfO₂(-111), with 2.3 terminal OH, 2.3 bridging OH and 2.3 H₂O per nm²", "hydroxylated monoclinic HfO₂(001), with 7.6 bridging OH per nm²", "hydroxylated monoclinic ZrO₂(-111), with 2.3 terminal OH, 2.3 bridging OH and 2.3 H₂O per nm²", "hydroxylated monoclinic ZrO₂(001), with 7.5 bridging OH per nm²", "hydroxylated wurtzite ZnO(0001), with 5.6 bridging OH per nm²", "hydroxylated wurtzite ZnO(10-10), with 3.0 terminal OH, 3.0 bridging OH and 3.0 H₂O per nm²", "hydroxylated α-Al₂O₃(0001), with 15.3 bridging OH per nm²", "hydroxylated β-Ga₂O₃(010), with 5.8 terminal OH and 5.8 bridging OH per nm²", "β-Si₃N₄(0001) with 6.0 NH₂ and 6.0 NH per nm²"], "about": "Plane-wave PAW DFT on slabs in the DFT code, with no zero-point terms. A learned potential proposed the structures, r²SCAN+rVV10 converged them, and any other method is a single point on those. This sort of step missed our check against measurements. Against 4 measured apparent activation energies, of silanes with silica's OH and of water with Al–CH₃, with zero-point terms added, r²SCAN+rVV10 was off by 0.27 eV on average (31% of their mean size), and too low in 2. On the same structures the error was 0.26 eV (30%) in HSE06-D3(BJ), 0.28 eV (33%) in rev-vdW-DF2, 0.48 eV (56%) in RPBE. Of 5 differences over 0.3 eV between those cases, r²SCAN+rVV10 had the right sign in 3, and was off by 0.45 eV (55%) on average. One reference was measured in supercritical CO₂, and one is our slope through two measured rates. No barrier of a metal precursor, or on a nitride, was checked. As a rough test of energies, one molecule's ligand exchanges in r²SCAN+rVV10 released this share of a whole cycle's measured heat, which includes the film's condensation: 72% for Al₂O₃. RPBE has no dispersion term, so can put a state that dispersion binds, as it does a large adsorbed molecule, far too high. The methods' agreement is therefore also counted without it."}, {"for": ["Si₀.₅Ge₀.₅(100)-(2×1), with one H on each dimer atom"], "about": "Plane-wave PAW DFT on slabs in the DFT code, with no zero-point terms. A learned potential proposed the structures, r²SCAN+rVV10 converged them, and any other method is a single point on those. This sort of step hasn't been checked against measurements. Where 17 of our saddles' energies from the gas were set against experiments, mostly for small molecules on silicon and metals, r²SCAN+rVV10 was off by 0.38 eV on average (70% of their mean size), and too low in 16. On the same structures the error was 0.30 eV (55%) in rev-vdW-DF2, 0.28 eV (51%) in RPBE. RPBE has no dispersion term, so can put a state that dispersion binds, as it does a large adsorbed molecule, far too high. The methods' agreement is therefore also counted without it."}], "members": [{"member": "Ge(100)-(2×1), with one H on each dimer atom", "note": "Its own record lists a doubt.", "r²SCAN+rVV10": 0.17, "HSE06-D3(BJ)": -0.19, "rev-vdW-DF2": 0.09, "RPBE": 0.69, "ωB97M-V on a cluster": -0.03}, {"member": "Ge(100)-(2×1), with one OH and one H on each dimer, and every OH on the same side of the row", "note": "Its own record lists a doubt. In RPBE another of its products lies lower.", "r²SCAN+rVV10": -0.9, "HSE06-D3(BJ)": -1.05, "rev-vdW-DF2": -0.83, "RPBE": 0.1, "ωB97M-V": -0.97}, {"member": "Si₀.₅Ge₀.₅(100)-(2×1), with one H on each dimer atom", "note": "Its own record lists a doubt.", "r²SCAN+rVV10": 0.44, "HSE06-D3(BJ)": 0.06, "rev-vdW-DF2": 0.35, "RPBE": 0.98, "ωB97M-V": 0.33}, {"member": "TiN(111), with a full layer of NH in the places of the next N", "note": "Its own record lists a doubt. Its largest rise ends at a product far above its lowest.", "r²SCAN+rVV10": -0.93, "rev-vdW-DF2": -0.76, "RPBE": 0.8}, {"member": "amorphous HfO₂ with 6.7 OH per nm²", "note": "Its own record lists a doubt. In RPBE another of its products lies lower. Its largest rise ends at a product far above its lowest. It lies at whichever site of one amorphous patch its own search chose, so a difference from another member can be that of their sites.", "r²SCAN+rVV10": -1.73, "HSE06-D3(BJ)": -1.84, "rev-vdW-DF2": -1.35, "RPBE": 0.34, "ωB97M-V": -1.82}, {"member": "amorphous Ta₂O₅ with 4.7 OH per nm²", "note": "Its own record lists a doubt. In RPBE another of its products lies lower. Its largest rise ends at a product far above its lowest. It lies at whichever site of one amorphous patch its own search chose, so a difference from another member can be that of their sites.", "r²SCAN+rVV10": -1.66, "HSE06-D3(BJ)": -1.7, "rev-vdW-DF2": -1.35, "RPBE": 0.23, "ωB97M-V": -1.64}, {"member": "chlorinated α-Al₂O₃(0001), with 5.1 terminal Cl and 5.1 bridging OH per nm²", "note": "Its own record lists a doubt.", "r²SCAN+rVV10": -0.45, "HSE06-D3(BJ)": -0.52, "rev-vdW-DF2": -0.1, "RPBE": 3.42, "ωB97M-V": -0.72}, {"member": "hydroxylated anatase TiO₂(001), with 4.7 terminal OH per nm²", "note": "Its own record lists a doubt. Its largest rise ends at a product far above its lowest.", "r²SCAN+rVV10": -1.26, "HSE06-D3(BJ)": -1.41, "rev-vdW-DF2": -1.05, "RPBE": 0.15, "ωB97M-V": -1.24}, {"member": "hydroxylated bixbyite In₂O₃(111), with 3.4 bridging OH per nm²", "note": "Its own record lists a doubt.", "r²SCAN+rVV10": -1.78, "HSE06-D3(BJ)": -1.97, "rev-vdW-DF2": -1.32, "RPBE": 0.15, "ωB97M-V": -1.9}, {"member": "hydroxylated monoclinic HfO₂(-111), with 2.3 terminal OH and 2.3 bridging OH per nm²", "note": "Its own record lists a doubt.", "r²SCAN+rVV10": -3.05, "HSE06-D3(BJ)": -3.24, "rev-vdW-DF2": -2.52, "RPBE": -0.64, "ωB97M-V": -3.21}, {"member": "hydroxylated monoclinic HfO₂(-111), with 2.3 terminal OH, 2.3 bridging OH and 2.3 H₂O per nm²", "note": "Its own record lists a doubt.", "r²SCAN+rVV10": -2.28, "HSE06-D3(BJ)": -2.41, "rev-vdW-DF2": -1.8, "RPBE": 0.26, "ωB97M-V": -2.35}, {"member": "hydroxylated monoclinic HfO₂(001), with 7.6 bridging OH per nm²", "note": "Its own record lists a doubt.", "r²SCAN+rVV10": -2.43, "HSE06-D3(BJ)": -2.56, "rev-vdW-DF2": -1.99, "RPBE": 0.05, "ωB97M-V": -2.61}, {"member": "hydroxylated monoclinic ZrO₂(-111), with 2.3 terminal OH, 2.3 bridging OH and 2.3 H₂O per nm²", "note": "Its own record lists a doubt. Its largest rise ends at a product far above its lowest.", "r²SCAN+rVV10": -2.24, "HSE06-D3(BJ)": -2.44, "rev-vdW-DF2": -1.8, "RPBE": 0.21, "ωB97M-V": -2.36}, {"member": "hydroxylated monoclinic ZrO₂(001), with 7.5 bridging OH per nm²", "note": "Its own record lists a doubt. Its largest rise ends at a product far above its lowest.", "r²SCAN+rVV10": -2.33, "HSE06-D3(BJ)": -2.49, "rev-vdW-DF2": -1.92, "RPBE": 0.13, "ωB97M-V": -2.51}, {"member": "hydroxylated wurtzite ZnO(0001), with 5.6 bridging OH per nm²", "note": "Its own record lists a doubt. A deeper minimum, in which a bond had already parted, isn't counted.", "r²SCAN+rVV10": -1.81, "HSE06-D3(BJ)": -2.02, "rev-vdW-DF2": -1.47, "RPBE": -0.23, "ωB97M-V": -1.85}, {"member": "hydroxylated wurtzite ZnO(10-10), with 3.0 terminal OH, 3.0 bridging OH and 3.0 H₂O per nm²", "note": "Its own record lists a doubt. Its largest rise ends at a product far above its lowest.", "r²SCAN+rVV10": -0.91, "HSE06-D3(BJ)": -1.02, "rev-vdW-DF2": -0.7, "RPBE": 0.42, "ωB97M-V": -0.93}, {"member": "hydroxylated α-Al₂O₃(0001), with 15.3 bridging OH per nm²", "r²SCAN+rVV10": -1.26, "HSE06-D3(BJ)": -1.42, "rev-vdW-DF2": -1.07, "RPBE": 0.51, "ωB97M-V": -1.32}, {"member": "hydroxylated β-Ga₂O₃(010), with 5.8 terminal OH and 5.8 bridging OH per nm²", "note": "Its own record lists a doubt. In RPBE another of its products lies lower. Its largest rise ends at a product far above its lowest.", "r²SCAN+rVV10": -1.95, "HSE06-D3(BJ)": -1.86, "rev-vdW-DF2": -1.45, "RPBE": 0.6, "ωB97M-V": -2.08}, {"member": "β-Si₃N₄(0001) with 6.0 NH₂ and 6.0 NH per nm²", "r²SCAN+rVV10": -0.07, "HSE06-D3(BJ)": -0.28, "rev-vdW-DF2": 0.01, "RPBE": 0.89, "ωB97M-V": -0.16}], "agreement": {"margin": 0.03, "all methods but RPBE and ωB97M-V on a cluster": {"on_each_member's_sign": {"agree": 17, "disagree": 1, "too_close_to_tell": 1}, "on_each_pair's_order": {"agree": 158, "disagree": 3, "too_close_to_tell": 10}}, "all methods": {"on_each_member's_sign": {"agree": 3, "disagree": 16}, "on_each_pair's_order": {"agree": 124, "disagree": 36, "too_close_to_tell": 11}}, "rev-vdW-DF2 against r²SCAN+rVV10": {"on_each_member's_sign": {"agree": 18, "disagree": 0, "too_close_to_tell": 1}, "on_each_pair's_order": {"agree": 161, "disagree": 0, "too_close_to_tell": 10}, "mean_difference": 0.284, "mean_absolute_difference_as_percent_of_the_mean_size": 20.8, "mean_absolute_difference_in_changes_between_members_as_percent_of_their_mean_size": 19.9}, "HSE06-D3(BJ) against r²SCAN+rVV10": {"on_each_member's_sign": {"agree": 17, "disagree": 1}, "on_each_pair's_order": {"agree": 146, "disagree": 2, "too_close_to_tell": 5}, "mean_difference": -0.159, "mean_absolute_difference_as_percent_of_the_mean_size": 11.4, "mean_absolute_difference_in_changes_between_members_as_percent_of_their_mean_size": 10.1}, "ωB97M-V against r²SCAN+rVV10": {"on_each_member's_sign": {"agree": 17, "disagree": 0}, "on_each_pair's_order": {"agree": 131, "disagree": 0, "too_close_to_tell": 5}, "mean_difference": -0.0982, "mean_absolute_difference_as_percent_of_the_mean_size": 6.6, "mean_absolute_difference_in_changes_between_members_as_percent_of_their_mean_size": 8.2}, "RPBE against r²SCAN+rVV10": {"on_each_member's_sign": {"agree": 4, "disagree": 15}, "on_each_pair's_order": {"agree": 127, "disagree": 33, "too_close_to_tell": 11}, "mean_difference": 1.87, "mean_absolute_difference_as_percent_of_the_mean_size": 128.4, "mean_absolute_difference_in_changes_between_members_as_percent_of_their_mean_size": 84.4}}}]}